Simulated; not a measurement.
{"material": "a (001) superlattice of perovskite SrTiO₃ and CaHfO₃, with 1 and 1 planes of cations in turn, stress-free", "wanted": "its permittivity, soft modes and gap, as a capacitor's dielectric", "series": ["a (001) superlattice of perovskite SrTiO₃ and another oxide, with 1 and 1 planes of cations in turn, stress-free: that oxide changes", "a (hkl) superlattice of perovskite SrTiO₃ and CaHfO₃, with 1 and 1 planes of cations in turn, stress-free: the layers' plane changes"], "method": "Plane-wave PAW DFT in VASP 6.6.1 (a patched build, r10), at 0 K and without spin, in a neutral periodic cell, Sr₄Ca₄Ti₄Hf₄O₂₄. It has a cutoff of 600 eV, mostly the GW potentials, a correction for Pulay stress, and 8 k-points, moved a quarter of a step off Γ. The learned potential PET-MAD searched for distortions from 34 shaken starts, and PBEsol relaxed its lowest 3 minima and went on from the lowest. Each functional relaxed the atoms and the lattice itself, and went on downhill wherever a vibration at Γ was unstable, alone or with a strain, whose stiffness was taken from the learned potential. So only distortions with this cell's period were tried. Force constants are by central differences: along all 117 directions in PBEsol, and along the soft and polar ones (17 in r²SCAN+rVV10 and 16 in the LDA) in the others, with PBEsol's between the rest. Optical permittivities and Born charges are by perturbation theory, which VASP doesn't have for meta-GGAs. So each permittivity that is labelled r²SCAN+rVV10 has that functional's structure and forces, but PBEsol's optical part and Born charges on that structure. For fields of 1 MV/cm, the atoms are relaxed at fixed strain under the field's forces on their zero-field Born charges, with the symmetry that the field leaves. Gaps are on a finer mesh through Γ. A hybrid's is for the r²SCAN+rVV10 structure, as PBEsol's gap there plus the hybrid's change from it on a coarse mesh. The dielectric-dependent hybrid is PBE0 with its share of exact exchange set to 1 over PBEsol's mean optical permittivity there.", "definitions": "Permittivities are relative and at fixed strain, for one domain with classical ions at 0 K, and have no part from moving walls, hopping defects or carriers. a, b and c are the conventional axes of the ideal perovskite structure, as this cell deforms them. Where it shears them, values along a, b and c are along the three perpendicular directions that lie nearest to them. A mean is a third of the trace. A numerical range is for every force constant being 0.1 eV/Å² stiffer or softer, and a permittivity is given as over a value where a direction that carries a dipole is too flat to resolve. The permittivity between two fields is the change in electric displacement over the change in field, each applied to the relaxed cell. An axis's soft mode is the lowest transverse vibration that gives at least a tenth of the ions' permittivity along it, or else the one that gives most. Where several give about a tenth, a slight change in the forces can change which that is. A negative frequency is an imaginary one. A polar distortion is one that allows a polarisation which the ions on their ideal sites wouldn't, and may be only a dopant's off-centring. Shifts are from the nearest ideal sites, less the anions' mean shift. Their polarisation has no part from the electrons, and includes that of the atoms that move around a dopant or vacancy, which isn't ferroelectricity. Space groups hold within 0.012 Å, and coordinations are Hoppe's effective ones. A cell's framework is the bonds of the cations on Ti's sites, up to 1.3 times each one's mean length. The cell counts as its phase while it keeps most of the ideal framework's bonds, gains few others, and keeps roughly its shape, so it may be tilted, distorted, or rebuilt around a dopant.", "known_errors": ["Against measurements, where the first method is judged by marks that were set beforehand. In these checks alone, a cell with any polar distortion counts as having a 1/ε of 0, since none of the measured crystals is ferroelectric.", "1/ε of titanates and KTaO₃ at room temperature, in r²SCAN+rVV10, PBEsol and the LDA: 5 values are off by a mean 46%, 61% and 32%, or with signs −43%, −61% and −12% (mark 20%). That misses. Scored again afterwards, with each polar cell's own permittivity: 5 values are off by a mean 36%, 42% and 32%, or with signs −33%, −41% and −12%.", "1/ε of rutile, titanates and BaZrO₃ under 50 K, in r²SCAN+rVV10, PBEsol and the LDA: 6 values are off by a mean 32%, 49% and 31%, or with signs −27%, −49% and −2.7% (mark 20%). That misses.", "1/ε between undoped oxides or their axes, in r²SCAN+rVV10, PBEsol and the LDA: 20 changes are off by 23%, 24% and 26% of their mean size (mark 50%); the sign is right in 20, 20 and 20 of 20 (mark 80%). That passes. Scored again afterwards, with each polar cell's own permittivity: 20 changes are off by 24%, 26% and 26% of their mean size; the sign is right in 20, 19 and 20 of 20.", "Whether a crystal, alloy or strained film is ferroelectric when cold, in r²SCAN+rVV10, PBEsol and the LDA: it's right in 17, 15 and 17 of 19 (mark 80%). That passes.", "SrTiO₃'s permittivity between ±1 MV/cm at room temperature, from a fit that is probably extrapolated, and which of two directions in rutile a field lowers more, in r²SCAN+rVV10, PBEsol and the LDA: 1 value is off by 39%, 54% and 17%, or with signs 39%, 54% and 17% (mark 30%); the sign is right in 1, 1 and 1 of 1 (mark 100%). That misses.", "Undoped oxides' soft modes at room temperature, in r²SCAN+rVV10, PBEsol and the LDA: 11 values are off by a mean 17%, 27% and 15%, or with signs −14%, −27% and −9% (mark 15%). That misses.", "Undoped oxides' lattice constants at room temperature, in r²SCAN+rVV10, PBEsol and the LDA: 12 values are off by a mean 0.2%, 0.3% and 1.2%, or with signs −0.2%, −0.3% and −1.2% (mark 0.5%). That passes.", "Undoped oxides' optical permittivity, which for the first method is PBEsol's on its structure, in r²SCAN+rVV10, PBEsol and the LDA: 7 values are off by a mean 15%, 16% and 15%, or with signs 15%, 16% and 15% (mark 10%). That misses.", "Undoped oxides' gaps, mostly optical ones, in HSE06, the dielectric-dependent hybrid, r²SCAN+rVV10, PBEsol and the LDA: 18 values are off by a mean 8%, 6%, 29%, 42% and 40%, or with signs −2.6%, 3.0%, −29%, −42% and −40% (mark 10%); 11 changes are off by 38%, 20%, 38%, 48% and 43% of their mean size (mark 50%); the sign is right in 10, 11, 10, 9 and 10 of 11 (mark 80%). That passes.", "No superlattice has a check against measurements.", "Undoped SrTiO₃ is slightly ferroelectric here in r²SCAN+rVV10 and PBEsol, but not in the LDA, so a change that undoes this can raise its permittivity. The real crystal isn't polar even when cold, because of its ions' quantum motion, which is left out here.", "A ferroelectric cell's permittivity is that of one frozen domain. So a dopant or strain that makes it more polar can lower it here, and yet raise it at room temperature, by bringing the Curie point nearer. No such permittivity has a check against measurements.", "A finer k-mesh moved a soft mode's force constant by up to 0.1 eV/Å² in rutile, anatase and SrTiO₃, which is about 3% of a permittivity of 100, and 30% of one of 1,000. Equivalent axes can differ by as much. Four cases were repeated whole on finer meshes, which moved their gaps by under 1%.", "In the first 63 repeats in Quantum ESPRESSO, with other potentials, PBEsol's 1/ε differed by a median 3%. Soft crystals differed more: KTaO₃'s permittivity was about 330 here and 2,500 there, and BaO's 109 and 75.", "The learned potential slightly favours polar forms. Of the first 135 cells that were searched again from another seed, two ended lower, by 1 and 4 meV per formula unit. "], "doubts": ["Some of these results are doubtful; see the notes after them."], "static_permittivity_normal_to_the_layers": {"r²SCAN+rVV10": 51.8, "PBEsol": 64.9, "LDA": 63.3}, "static_permittivity_along_a_b_c": {"r²SCAN+rVV10": [41.1, 41.1, 51.9], "PBEsol": [44.5, 44.5, 65.0], "LDA": [49.6, 49.6, 63.3]}, "mean_static_permittivity": {"r²SCAN+rVV10": 44.7, "PBEsol": 51.3, "LDA": 54.2}, "principal_static_permittivities": {"r²SCAN+rVV10": [30.6, 46.6, 56.7], "PBEsol": [31.6, 48.8, 73.5], "LDA": [33.5, 56.0, 73.1]}, "optical_permittivity_along_a_b_c": {"PBEsol on the r²SCAN+rVV10 structure": [5.03, 5.03, 5.09], "PBEsol": [5.01, 5.01, 5.08], "LDA": [5.12, 5.12, 5.14]}, "normal to the layers": {"static_permittivity's_numerical_range": {"r²SCAN+rVV10": [48.7, 55.9], "PBEsol": [58.6, 74.4], "LDA": [57.2, 72.0]}, "permittivity_between_fields_of_±1_MV_per_cm": {"r²SCAN+rVV10": 51.7, "PBEsol": 65.2, "LDA": 63.8}, "polarisation_gained_in_each_field_uC_per_cm2": {"r²SCAN+rVV10": [4.3, 4.67], "PBEsol": [5.41, 5.96], "LDA": [5.15, 5.97]}, "energy_stored_in_each_field_J_per_cm3": {"r²SCAN+rVV10": [2.1, 2.36], "PBEsol": [2.65, 3.04], "LDA": [2.52, 3.07]}}, "soft_mode_along_a_b_c_per_cm": {"r²SCAN+rVV10": [102, 102, 73], "PBEsol": [61, 61, 61], "LDA": [65, 65, 65]}, "its_share_of_the_ions'_permittivity": {"r²SCAN+rVV10": [0.1, 0.1, 0.29], "PBEsol": [0.15, 0.15, 0.41], "LDA": [0.13, 0.13, 0.46]}, "the_cell's_lowest_and_highest_optical_vibration_per_cm": {"PBEsol": [61, 821]}, "gap_eV": {"r²SCAN+rVV10": 3.17, "PBEsol": 2.8, "LDA": 2.62, "HSE06": 4.34, "dielectric-dependent hybrid": 4.6}, "dielectric-dependent_hybrid's_share_of_exact_exchange": 0.198, "space_group": {"r²SCAN+rVV10": "Pc, with a polar distortion", "PBEsol": "Pc, with a polar distortion", "LDA": "Pc, with a polar distortion"}, "a_b_c_A": {"r²SCAN+rVV10": [3.959, 3.959, 3.938], "PBEsol": [3.957, 3.957, 3.932], "LDA": [3.914, 3.914, 3.901]}, "angles_deg": {"r²SCAN+rVV10": [89.8, 90.2, 90.5], "PBEsol": [89.8, 90.2, 90.7], "LDA": [89.8, 90.2, 90.6]}, "volume_per_formula_unit_A3": {"r²SCAN+rVV10": 61.73, "PBEsol": 61.55, "LDA": 59.74}, "mean_polar_shift_of_Ti_along_a_b_c_A": {"r²SCAN+rVV10": [-0.11, 0.11, 0.074], "PBEsol": [-0.115, 0.115, 0.078], "LDA": [-0.099, 0.099, 0.081]}, "polarisation_of_the_ions'_shifts_by_formal_charges_uC_per_cm2": {"r²SCAN+rVV10": 17.9, "PBEsol": 19.0, "LDA": 17.7}, "mean_angle_at_the_anions_that_join_octahedra_deg": {"r²SCAN+rVV10": 155.7, "PBEsol": 155.0, "LDA": 154.4}, "what_explains_them_in_r²SCAN+rVV10": {"by_element": {"Sr": {"mean_bond_A": 2.648, "shortest_bond_A": 2.449, "coordination": 8.4, "largest_shift_A": 0.14, "mean_PBEsol_born_charge_along_a_b_c_e": [2.51, 2.51, 2.5]}, "Ca": {"mean_bond_A": 2.508, "shortest_bond_A": 2.375, "coordination": 7.5, "largest_shift_A": 0.3, "mean_PBEsol_born_charge_along_a_b_c_e": [2.5, 2.5, 2.47]}, "Ti": {"mean_bond_A": 1.945, "shortest_bond_A": 1.867, "coordination": 5.4, "largest_shift_A": 0.17, "mean_PBEsol_born_charge_along_a_b_c_e": [6.03, 6.03, 5.8]}, "Hf": {"mean_bond_A": 2.063, "shortest_bond_A": 2.037, "coordination": 6.0, "largest_shift_A": 0.06, "mean_PBEsol_born_charge_along_a_b_c_e": [5.69, 5.69, 6.31]}, "O": {"largest_shift_A": 0.61, "mean_PBEsol_born_charge_along_a_b_c_e": [-2.79, -2.79, -2.85]}}, "framework's_bonds": {"ideal": 48, "lost": 0, "new": 0}, "valence_edge": {"over_the_mean_potential_at_the_oxygen_cores_eV": 121.74, "elements'_shares": {"O": 0.94}}, "conduction_edge": {"over_the_mean_potential_at_the_oxygen_cores_eV": 124.9, "elements'_shares": {"Ti": 0.87, "O": 0.1}}}, "changes": {"from": "perovskite SrTiO₃, stress-free", "1000 over the mean static permittivity": {"r²SCAN+rVV10": 20.9, "PBEsol": 16.4, "LDA": 17.0, "methods_agree_on_the_sign": "yes"}, "the gap, in eV": {"r²SCAN+rVV10": 0.79, "PBEsol": 0.68, "LDA": 0.64, "HSE06": 0.85, "dielectric-dependent hybrid": 1.18, "methods_agree_on_the_sign": "yes"}}, "r²SCAN+rVV10_structure": {"cell_A": [[7.918, -0.037, -0.011], [-0.037, 7.918, 0.011], [-0.011, 0.011, 7.876]], "fractional_positions": {"Sr": "0.0092 0.9927 0.0151; 0.0073 0.4908 0.0151; 0.5073 0.9908 0.0151; 0.5092 0.4927 0.0151", "Ca": "0.9776 0.0208 0.4902; 0.9792 0.5224 0.4902; 0.4792 0.0224 0.4902; 0.4776 0.5208 0.4902", "Ti": "0.2379 0.2575 0.2577; 0.2425 0.7621 0.2577; 0.7425 0.2621 0.2577; 0.7379 0.7575 0.2577", "Hf": "0.2488 0.2506 0.7470; 0.2494 0.7512 0.7470; 0.7494 0.2512 0.7470; 0.7488 0.7506 0.7470", "O": "0.2765 0.2788 0.0086; 0.0062 0.2279 0.2236; 0.2721 0.9938 0.2236; 0.2257 0.1944 0.4901; 0.9998 0.1903 0.7756; 0.3097 0.0002 0.7756; 0.2212 0.7235 0.0086; 0.0067 0.7678 0.2903; 0.2322 0.4933 0.2903; 0.3056 0.7743 0.4901; 0.0005 0.8080 0.7018; 0.1920 0.4995 0.7018; 0.7212 0.2235 0.0086; 0.5067 0.2678 0.2903; 0.7322 0.9933 0.2903; 0.8056 0.2743 0.4901; 0.5005 0.3080 0.7018; 0.6920 0.9995 0.7018; 0.7765 0.7788 0.0086; 0.5062 0.7279 0.2236; 0.7721 0.4938 0.2236; 0.7257 0.6944 0.4901; 0.4998 0.6903 0.7756; 0.8097 0.5002 0.7756"}}, "notes_on_the_results": {"doubts": ["In r²SCAN+rVV10, PBEsol and the LDA the cell is polar, so its permittivity may be a frozen ferroelectric's, and far from that at room temperature."]}, "run_times": ["a search with the learned potential PET-MAD, 3 runs (20 to 40 atoms): 56 to 296 s each on 16 vCPUs (AMD EPYC, Intel Xeon).", "PBEsol relaxation in VASP, 4 runs (40 atoms): 289 to 599 s each on 32 vCPUs (AMD EPYC, Intel Xeon).", "PBEsol forces on displaced atoms in VASP, 4 runs (40 atoms): 1,650 to 2,535 s each on 32 vCPUs (AMD EPYC, Intel Xeon).", "r²SCAN+rVV10 relaxation in VASP (40 atoms): 972 s on 32 vCPUs (Intel Xeon).", "PBEsol permittivity and Born charges by perturbation theory in VASP, 2 runs (40 atoms): 1,490 to 2,363 s each on 32 vCPUs (AMD EPYC, Intel Xeon).", "r²SCAN+rVV10 forces on displaced atoms in VASP, 4 runs (40 atoms): 883 to 1,430 s each on 32 vCPUs (AMD EPYC, Intel Xeon).", "r²SCAN+rVV10 relaxation under constant forces in VASP, 2 runs (40 atoms): 1,501 to 1,575 s each on 32 vCPUs (AMD EPYC).", "r²SCAN+rVV10 levels on a fine mesh in VASP (40 atoms): 995 s on 32 vCPUs (AMD EPYC).", "PBEsol relaxation under constant forces in VASP, 2 runs (40 atoms): 429 to 467 s each on 32 vCPUs (AMD EPYC).", "PBEsol levels on a fine mesh in VASP, 2 runs (40 atoms): 452 to 580 s each on 32 vCPUs (AMD EPYC, Intel Xeon).", "LDA relaxation in VASP (40 atoms): 960 s on 32 vCPUs (AMD EPYC).", "LDA forces on displaced atoms in VASP (40 atoms): 1,069 s on 32 vCPUs (AMD EPYC).", "LDA permittivity and Born charges by perturbation theory in VASP (40 atoms): 1,499 s on 32 vCPUs (AMD EPYC).", "LDA relaxation under constant forces in VASP, 2 runs (40 atoms): 347 to 402 s each on 32 vCPUs (AMD EPYC).", "LDA levels on a fine mesh in VASP (40 atoms): 610 s on 32 vCPUs (AMD EPYC).", "HSE06 single point in VASP, 3 runs (20 to 40 atoms): 371 to 1,514 s each on 32 vCPUs (AMD EPYC, Intel Xeon).", "dielectric-dependent hybrid single point in VASP (40 atoms): 1,517 s on 32 vCPUs (AMD EPYC).", "PBEsol relaxation in VASP, 4 runs (20 atoms): 111 to 316 s each on 16 vCPUs (AMD EPYC).", "PBEsol forces on displaced atoms in VASP, 4 runs (20 atoms): 459 to 1,289 s each on 16 vCPUs (AMD EPYC, Intel Xeon).", "r²SCAN+rVV10 relaxation in VASP, 3 runs (20 atoms): 293 to 1,237 s each on 16 vCPUs (AMD EPYC).", "PBEsol permittivity and Born charges by perturbation theory in VASP, 2 runs (20 atoms): 519 to 1,308 s each on 16 vCPUs (AMD EPYC).", "r²SCAN+rVV10 forces on displaced atoms in VASP, 5 runs (20 atoms): 593 to 840 s each on 16 vCPUs (AMD EPYC).", "LDA relaxation in VASP, 2 runs (20 atoms): 231 to 856 s each on 16 vCPUs (AMD EPYC).", "LDA forces on displaced atoms in VASP, 4 runs (20 atoms): 135 to 367 s each on 16 vCPUs (AMD EPYC).", "PBEsol levels on a fine mesh in VASP, 2 runs (20 atoms): 176 to 204 s each on 16 vCPUs (AMD EPYC)."]}